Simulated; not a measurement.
{"conductor": "NiSi (MnP type)", "space_group": "Pnma (62)", "shape": "a free-standing wire along [010]", "atoms_in_the_bare_cut's_repeat": "Ni46Si46", "nominal_diameter_nm_at_r²SCAN's_lattice": 2.04, "series": ["The wires of NiSi (MnP type) along [010]"], "about": "The ballistic conductance counts the channels that are open along the current, with the atoms at rest. It's the most that this perfect periodic structure could pass, with ideal contacts, and isn't a resistivity: a real line conducts far less once it's longer than a mean free path, and roughness can scatter its surface's states most.", "method": "Plane-wave PAW DFT in VASP, in r²SCAN, PBEsol and RPBE, at 450 eV, with the datasets Si and Ni, about 11 Å of vacuum and no dipole correction. The structure is r²SCAN's, and in PBEsol and RPBE it's scaled evenly to that method's own bulk volume, without being relaxed again. The self-consistent run, which gives the work function, has a Gaussian smearing of 0.06 eV, and k-points that span 60 Å or more. In its fixed potential we took the bands and their slopes at 57 k-points in r²SCAN, on a mesh that is 3 times as fine near the Fermi level. Our own script then continued each level linearly across its cell of that mesh, found the chemical potential at 300 K, and averaged the number of open channels over the electrons' energies. The bulk's values are calculated likewise, along the same direction. The nominal diameter and cross-section are those of a cylinder that holds the conductor's atoms at the bulk's mean volume for an atom. The excess energy is at 0 K, over as much of the bulk crystal as its atoms make. 1 fΩ m² is 10⁻¹⁵ Ω m², and one quantum is 77.5 µS.", "structure_found_by": "Of the round cuts of about this diameter through the crystal, we took the one that breaks the fewest bonds for its girth and keeps near the formula, by a count of bonds and not by DFT. It keeps r²SCAN's bulk lattice along its axis, in the shortest repeat. PBEsol relaxed all its atoms, both as cut and from a shaken start with no symmetry. The shaken one ended no lower, to within 21 meV, so r²SCAN then relaxed the other. Longer repeats and other packings weren't searched, so it needn't be the lowest form, and a real wire might reconstruct or break up. r²SCAN's relaxation has 0.1 eV of smearing, and k-points that span 40 Å or more. With those it also tried a start with parallel moments and one with mixed signs. No moment of 0.1 μB stayed that lowers the cell by 3 meV, so the final runs start with no spin.", "tests": "Our sums gave free electrons' exact conductance within 1% in one, two and three dimensions, but they can miscount at a node or a small gap, usually upwards, unless the mesh there is very fine. Several metals' bulk conductances are within about 1% of those that a second code, our DFT code, gave by another method, and CoSi's and CuAl2's within 3%. A finer mesh moved most tested bulks' by at most about 1%. In six wires, of Cu, Ru, Mo, NiAl, CoSi and NbAs, a cutoff of 600 eV, 5 Å more vacuum or denser k-points in the self-consistent run moved r²SCAN's conductance by at most 1.3%, its excess energy by 0.2% and its work function by 0.09 eV (2%). Two other settings matter more. ", "lab_check": "The conductance hasn't been checked against measurements. The work functions missed our check, on 24 clean faces of ten elements, in films of 1.5 nm or more, against Derry, Kern and Worth's recommended values (as arXiv:1902.07811 quotes them). On average r²SCAN's were 0.28 eV (5.9%) off, PBEsol's 0.20 eV (4.2%) and RPBE's 0.41 eV (8.7%), mostly too low, where our mark was 5%. Their changes between faces were 38 to 43% off, against a mark of 35%, though about 89% had the right sign.", "results": {"r²SCAN": {"ballistic_conductance_along": {"[010]": {"in_quanta_of_2e2_over_h": 18.1, "per_area_of_the_cross_section_per_fOhm_m2": 0.428, "the_bulk's_per_fOhm_m2": 0.566, "over_the_bulk's": 0.755, "quanta_with_the_chemical_potential_shifted_by_eV": {"-0.2": 19.2, "-0.1": 18.6, "+0.1": 17.9, "+0.2": 17.9}, "conductivity_over_the_bulk's_if_all_states_had_one_lifetime": 0.334}}, "density_of_states_at_the_chemical_potential_per_eV_and_atom_of_the_conductor": 0.402, "the_bulk's_density_of_states": 0.248, "work_function_eV": 4.74, "excess_energy_eV_per_atom": 0.324, "excess_energy_per_nominal_surface_J_m2": 2.23}, "PBEsol": {"lengths_scaled_by": 0.9976, "ballistic_conductance_along": {"[010]": {"in_quanta_of_2e2_over_h": 18.7, "per_area_of_the_cross_section_per_fOhm_m2": 0.445, "the_bulk's_per_fOhm_m2": 0.577, "over_the_bulk's": 0.771, "quanta_with_the_chemical_potential_shifted_by_eV": {"-0.2": 19.5, "-0.1": 19.2, "+0.1": 18.0, "+0.2": 18.1}, "conductivity_over_the_bulk's_if_all_states_had_one_lifetime": 0.337}}, "density_of_states_at_the_chemical_potential_per_eV_and_atom_of_the_conductor": 0.428, "the_bulk's_density_of_states": 0.258, "work_function_eV": 4.74, "excess_energy_eV_per_atom": 0.336, "excess_energy_per_nominal_surface_J_m2": 2.33}, "RPBE": {"lengths_scaled_by": 1.0158, "ballistic_conductance_along": {"[010]": {"in_quanta_of_2e2_over_h": 19.2, "per_area_of_the_cross_section_per_fOhm_m2": 0.441, "the_bulk's_per_fOhm_m2": 0.563, "over_the_bulk's": 0.782, "quanta_with_the_chemical_potential_shifted_by_eV": {"-0.2": 19.7, "-0.1": 19.3, "+0.1": 18.3, "+0.2": 18.4}, "conductivity_over_the_bulk's_if_all_states_had_one_lifetime": 0.343}}, "density_of_states_at_the_chemical_potential_per_eV_and_atom_of_the_conductor": 0.459, "the_bulk's_density_of_states": 0.276, "work_function_eV": 4.56, "excess_energy_eV_per_atom": 0.27, "excess_energy_per_nominal_surface_J_m2": 1.8}}, "agreement_on_the_conductance_per_area": {"[010]": {"range_across_methods_as_percent_of_their_mean": 4, "it_is": "below the bulk's in every method"}}, "inside_the_wire": {"about": "In r²SCAN. The shares of the conductance along [010] weigh each state by its projections on the atoms' spheres, which favour d orbitals.", "a_bond_joins_atoms_of_the_ideal_cut_within_A": 2.72, "percent_of_the_bulk's_bonds_lost": 12, "mean_change_in_a_bond's_length_percent": -0.8, "widest_distance_across_between_nuclei_A": 19.6, "percent_of_atoms_that_lost_a_bond": 35, "percent_of_the_conductance_on_those": 48}, "structure_in_r²SCAN": {"repeat_A": [[3.3378, 0.0, 0.0]], "currents'_directions": {"[010]": [1.0, 0.0, 0.0]}, "atoms_A": [["Si", 0.834, 7.298, 14.76], ["Ni", 0.834, 8.965, 13.238], ["Ni", 0.834, 6.426, 12.555], ["Si", 2.503, 8.021, 11.966], ["Ni", 2.503, 8.898, 15.335], ["Si", 2.503, 5.483, 13.827], ["Ni", 2.503, 6.344, 16.014], ["Si", 2.503, 10.575, 13.821], ["Si", 0.834, 9.84, 11.046], ["Ni", 2.503, 6.342, 10.452], ["Si", 0.834, 9.845, 16.61], ["Si", 2.503, 8.026, 17.526], ["Ni", 0.834, 3.911, 13.245], ["Si", 0.834, 4.739, 11.039], ["Ni", 0.834, 11.516, 12.559], ["Ni", 2.503, 8.899, 9.77], ["Si", 0.834, 4.737, 16.563], ["Ni", 2.503, 3.785, 15.316], ["Ni", 2.503, 11.422, 16.019], ["Si", 0.834, 7.306, 9.191], ["Ni", 0.834, 6.418, 18.081], ["Si", 0.834, 12.385, 14.742], ["Ni", 2.503, 11.422, 10.482], ["Si", 2.503, 2.949, 11.975], ["Ni", 0.834, 8.976, 18.792], ["Ni", 2.503, 3.796, 9.787], ["Si", 0.834, 2.19, 14.738], ["Si", 2.503, 13.128, 11.998], ["Ni", 0.834, 11.543, 18.121], ["Si", 2.503, 5.469, 8.259], ["Si", 2.503, 5.439, 19.333], ["Si", 2.503, 2.88, 17.522], ["Si", 2.503, 10.597, 8.264], ["Ni", 0.834, 8.988, 7.67], ["Si", 2.503, 10.598, 19.375], ["Ni", 0.834, 3.879, 18.717], ["Ni", 0.834, 14.061, 13.239], ["Ni", 0.834, 1.374, 12.535], ["Ni", 2.503, 13.978, 15.269], ["Si", 0.834, 12.389, 9.202], ["Si", 0.834, 7.263, 20.288], ["Si", 2.503, 13.152, 17.477], ["Ni", 0.834, 6.437, 7.012], ["Ni", 2.503, 1.238, 15.997], ["Si", 0.834, 2.158, 9.176], ["Ni", 0.834, 3.907, 7.726], ["Ni", 2.503, 1.278, 10.479], ["Ni", 2.503, 8.871, 20.832], ["Si", 2.503, 8.027, 6.427], ["Si", 2.503, 0.423, 13.806], ["Ni", 2.503, 13.905, 9.831], ["Ni", 0.834, 11.553, 7.024], ["Si", 0.834, 15.009, 11.044], ["Ni", 0.834, 1.249, 18.006], ["Si", 0.834, 14.935, 16.531], ["Si", 2.503, 15.755, 13.79], ["Ni", 2.503, 6.247, 21.508], ["Si", 0.834, 12.462, 20.354], ["Ni", 0.834, 14.091, 18.715], ["Ni", 2.503, 3.72, 20.773], ["Si", 0.834, -0.391, 11.08], ["Si", 0.834, 9.9, 5.421], ["Si", 0.834, -0.451, 16.489], ["Si", 0.834, 2.134, 20.178], ["Si", 2.503, 2.888, 6.362], ["Ni", 2.503, 11.411, 21.499], ["Si", 0.834, 4.681, 5.527], ["Si", 0.834, 9.888, 22.15], ["Ni", 0.834, 14.117, 7.78], ["Ni", 2.503, 6.318, 4.962], ["Ni", 0.834, -1.138, 13.32], ["Si", 0.834, 4.657, 22.044], ["Ni", 0.834, 16.616, 12.634], ["Si", 2.503, 13.169, 6.555], ["Si", 2.503, 0.31, 8.286], ["Ni", 2.503, 16.497, 16.029], ["Ni", 2.503, -1.249, 15.23], ["Ni", 0.834, 1.368, 7.072], ["Si", 2.503, 0.313, 19.448], ["Si", 2.503, 8.015, 22.967], ["Ni", 2.503, 16.409, 10.568], ["Ni", 2.503, 8.827, 4.298], ["Ni", 2.503, 13.959, 20.528], ["Ni", 2.503, 11.392, 5.161], ["Si", 2.503, 15.665, 8.402], ["Si", 2.503, 15.754, 19.116], ["Ni", 2.503, -1.25, 9.949], ["Si", 0.834, 17.4, 14.823], ["Ni", 0.834, 16.616, 17.938], ["Si", 2.503, -2.058, 12.145], ["Ni", 0.834, 6.544, 23.323], ["Si", 0.834, 7.371, 3.849]]}, "run_times": ["r²SCAN relaxation of a bulk crystal, in VASP, 2 runs (8 atoms): 88 to 351 s each on 16 vCPUs (AMD EPYC).", "r²SCAN bands of a bulk crystal, in VASP (8 atoms): 718 s on 32 vCPUs (AMD EPYC).", "PBEsol relaxation of a bulk crystal, in VASP, which ended unfinished (8 atoms): 273 s on 16 vCPUs (AMD EPYC).", "PBEsol relaxation of a bulk crystal, in VASP (8 atoms): 122 s on 16 vCPUs (AMD EPYC).", "PBEsol bands of a bulk crystal, in VASP (8 atoms): 364 s on 32 vCPUs (AMD EPYC).", "RPBE relaxation of a bulk crystal, in VASP, which ended unfinished (8 atoms): 314 s on 16 vCPUs (AMD EPYC).", "RPBE relaxation of a bulk crystal, in VASP (8 atoms): 87 s on 16 vCPUs (AMD EPYC).", "RPBE bands of a bulk crystal, in VASP (8 atoms): 421 s on 32 vCPUs (AMD EPYC).", "PBEsol relaxation of a wire, in VASP, 2 runs (92 atoms): 14,096 to 20,821 s each on 32 vCPUs (AMD EPYC).", "r²SCAN relaxation of a wire, in VASP (92 atoms): 14,206 s on 32 vCPUs (AMD EPYC).", "r²SCAN single point of a wire, in VASP, 2 runs (92 atoms): 9,636 to 11,298 s each on 32 vCPUs (AMD EPYC).", "r²SCAN bands of a wire, in VASP (92 atoms): 32,764 s on 32 vCPUs (AMD EPYC).", "r²SCAN single point of a bulk crystal, in VASP (8 atoms): 278 s on 16 vCPUs (AMD EPYC).", "PBEsol bands of a wire, in VASP (92 atoms): 15,374 s on 32 vCPUs (Intel Xeon).", "PBEsol single point of a bulk crystal, in VASP (8 atoms): 119 s on 16 vCPUs (AMD EPYC).", "RPBE bands of a wire, in VASP (92 atoms): 22,014 s on 32 vCPUs (Intel Xeon).", "RPBE single point of a bulk crystal, in VASP (8 atoms): 157 s on 16 vCPUs (AMD EPYC)."]}